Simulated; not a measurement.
{"formula": "BaSiP2", "space_group": "I-42d", "property": "infrared spectrum", "method": {"name": "r²SCAN+rVV10, from the harmonic vibrations at Γ and the Born charges, with the response to a field in r²SCAN", "program": "dft", "known_error": "In our tests of r²SCAN on 200 measured infrared and Raman lines of 41 crystals, half of the frequencies were within 1.6% and nine in ten within 7%, soft ones worst, but no intensity was compared with a measurement."}, "notes": ["By symmetry, the optical modes are A1 + 3B1, seen in Raman spectra alone; 3B2 + 6E, seen in both Raman and infrared spectra; and 2A2, seen in neither.", "Only a few kinds of bond are examined in naming a mode's motion, so it may also stretch others.", "The lines are at their harmonic, transverse frequencies. Stability away from Γ wasn't calculated. Intensities are areas, averaged over directions and for a mole of the formula as it's written. A relative one has the largest as 100, and is null where symmetry forbids the line. Brackets give the direction of the field that is absorbed. Only the main shares of the kinetic energy are given."], "caution": "The crystal's structure or ground state is in some doubt; see the notes after the results.", "structure": {"cell": {"a": 7.07, "c": 7.798}, "sites": [["Ba", "4a", 0, 0, 0], ["Si", "4b", 0, 0, 0.5], ["P", "8d", 0.355, 0.25, 0.125]], "relaxed_in": "r²SCAN+rVV10", "starting_structure": "a calculated one from the Alexandria database"}, "values": {"infrared_active_lines": 9, "strongest_line_cm-1": 467, "its_intensity_km_per_mol": 1091, "total_intensity_km_per_mol": 2170, "highest_polar_longitudinal_frequency_cm-1": 503, "lines": [{"frequency_cm-1": 78, "symmetry": "B1", "relative_intensity": null, "raman_active": true, "kinetic_energy": "Ba 99%"}, {"frequency_cm-1": 86, "symmetry": "E (⊥ c)", "relative_intensity": 0, "raman_active": true, "kinetic_energy": "Ba 82%, P 17%"}, {"frequency_cm-1": 109, "symmetry": "B2 (∥ c)", "relative_intensity": 8, "raman_active": true, "kinetic_energy": "Ba 39%, P 39%, Si 22%"}, {"frequency_cm-1": 124, "symmetry": "E (⊥ c)", "relative_intensity": 6, "raman_active": true, "kinetic_energy": "P 38%, Ba 35%, Si 27%"}, {"frequency_cm-1": 154, "symmetry": "E (⊥ c)", "relative_intensity": 15, "raman_active": true, "kinetic_energy": "P 81%, Ba 19%"}, {"frequency_cm-1": 161, "symmetry": "A2", "relative_intensity": null, "raman_active": false, "kinetic_energy": "P 100%"}, {"frequency_cm-1": 220, "symmetry": "B2 (∥ c)", "relative_intensity": 13, "raman_active": true, "kinetic_energy": "P 71%, Si 29%"}, {"frequency_cm-1": 243, "symmetry": "E (⊥ c)", "relative_intensity": 23, "raman_active": true, "kinetic_energy": "P 57%, Si 40%"}, {"frequency_cm-1": 275, "symmetry": "A1", "relative_intensity": null, "raman_active": true, "kinetic_energy": "P 100%"}, {"frequency_cm-1": 295, "symmetry": "B1", "relative_intensity": null, "raman_active": true, "kinetic_energy": "P 58%, Si 42%"}, {"frequency_cm-1": 380, "symmetry": "A2", "relative_intensity": null, "raman_active": false, "kinetic_energy": "P 100%", "motion": "stretches Si–P"}, {"frequency_cm-1": 388, "symmetry": "B1", "relative_intensity": null, "raman_active": true, "kinetic_energy": "Si 58%, P 42%", "motion": "stretches Si–P"}, {"frequency_cm-1": 415, "symmetry": "B2 (∥ c)", "relative_intensity": 12, "raman_active": true, "kinetic_energy": "P 63%, Si 37%", "motion": "stretches Si–P"}, {"frequency_cm-1": 442, "symmetry": "E (⊥ c)", "relative_intensity": 21, "raman_active": true, "kinetic_energy": "Si 70%, P 30%", "motion": "stretches Si–P"}, {"frequency_cm-1": 467, "symmetry": "E (⊥ c)", "relative_intensity": 100, "raman_active": true, "kinetic_energy": "Si 50%, P 50%", "motion": "stretches Si–P"}]}, "ground_state": {"method": "r²SCAN+rVV10", "program": "dft", "energy_above_hull_meV_per_atom": 38, "magnetic_order": "none"}, "notes_on_the_results": {"notes": ["The Born charges, as means over directions and each element's atoms, are 2.59 for Ba, 2.52 for Si and −2.55 for P. A line's dipole needn't follow from the mean Born charges, since their principal values run from 1.58 to 2.98 for Si and from −2.95 to −1.96 for P.", "The remaining notes are on the crystal's structure and ground state.", "The crystal lies 38 meV per atom above another structure of this formula, one from Alexandria in space group C2/c.", "At its size, the gap in r²SCAN+rVV10 is typically 20 to 40% too narrow, by our tests, and can be under half the real one."]}, "run_times": {"this_property": ["r²SCAN+rVV10 finite-difference Γ-point phonons with their ground state (8 atoms, 5×5×5 k-mesh): 33 s on 16 vCPUs (Intel Xeon).", "r²SCAN DFPT permittivity and Born charges with their ground state (8 atoms, 5×5×5 k-mesh, further k-points of its own for the field's response): 8 s on 16 vCPUs (Intel Xeon).", "Together these used 11 vCPU-minutes."]}}